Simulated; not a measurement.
{"material": "amorphous SiO₂/largely crystalline HfO₂ with an oxide layer of Te, at 10.9×10¹⁴ cations/cm²", "family": "thinner and thicker dipole layers between amorphous silica and largely crystalline hafnia", "design": {"dopant": "Te", "codopant": null, "share": 50, "cations": 12}, "added_cations_1e14_per_cm2": {"Te": 10.88}, "method": "Learned potentials made this structure. NEP89 quenched the two films, and PET-MAD relaxed them, and then, with every mass set to 25 u, melted the middle of the stack at 5000 K, held it at 3200 K for 4.5 ps, cooled it to 1400 K in 9 ps and then to 100 K, and relaxed it. r²SCAN at 500 eV (PAW, Γ point, dipole correction) then relaxed it for up to 12 steps, towards 0.12 eV/Å. Atoms tagged 0 stayed where the potentials put them, and those tagged 2 moved as one body. The undoped stacks' and crystalline oxides' values were calculated beforehand in the DFT code, with the same PAW files. A threshold shift is the vacuum step of a blank, which is the same stack with a layer of HfO₂, less this stack's. The blank's layer has as many cations as this one. What HSE06 adds to the blank is taken from a blank with eight. No cell was tested for whether bonds still join the silica to the hafnia.", "check_against_measurements": "At this dose the method failed its check. With La, Al and Y, mean shifts from the blank were 0.37 V off, where predicting no shift gives 0.29, though the three came out in the measured order. From the stack with no layer, which wasn't the check's zero, they were 0.20 V off. The measured values were interpolated or scaled from other doses, and the other elements and quantities are unchecked at this one. No measured shift was compared for Te.", "limits": "There is no silicon channel, gate metal or fixed charge, and the layer was put at the interface by hand. The potentials have no explicit long-range electrostatics. PET-MAD's energies favour large dipoles more than r²SCAN's do, so it probably exaggerates differences between layers. The slab's free faces can set its gap. The melt's height is fixed by an assumed volume for each oxide, which the added thickness mostly repeats.", "note": "This is one small glass. Its step scatters from glass to glass by 0.6 to 1.2 V, depending on the layer, so only the mean of many is a prediction. A state's shares are as the DFT code divides it among the atoms, and another division would give other shares.", "zero_of_the_shifts": "The blank only adds HfO₂ to HfO₂, which should shift nothing, yet its vacuum step lies 0.41 ± 0.05 V from that of the stack with no layer, for an unknown cause. So the zero of these shifts is unsure by about that much, and those from the blank were mostly more negative than the measured ones.", "threshold_shift_of_all_cells_V": {"mean": -0.941, "standard_error": 0.08, "cells": 128, "mean_from_the_stack_with_no_layer": -0.531}, "r2SCAN": {"vacuum_step_hafnia_less_silica_eV": 1.624, "slab_gap_eV": 1.448, "highest_filled_state_shares": {"O": 0.77, "Si": 0.0, "Hf": 0.03, "Te": 0.2}, "lowest_empty_state_shares": {"O": 0.48, "Si": 0.05, "Hf": 0.0, "Te": 0.48}, "threshold_shift_V": -3.232, "largest_force_left_eV_per_angstrom": 0.114, "dopants": {"Te": {"effective_coordination_number": 3.21, "oxygen_bond_angstrom": 1.915, "share_of_its_oxygens_on_Si": 0.41, "share_of_its_oxygens_on_Hf": 0.41}}, "Si_O_Si_bridges": 39, "oxygens_on_one_Si": 18, "O_O_bonds": 0}, "structure_from_the_learned_potentials": {"cell_angstrom": [10.5, 10.5, 32.0], "elements": "O Si O O O O Si O O O Si O O O Si O O Si O Si O Si O O O Si O Si Si O Si Si O O O O Si O O O O O Si O O O O O Si Si Si Si O O O O O O O O Si O O Si Si Si O O Si O Si O Hf O O O Hf Hf Hf O O O Hf Hf O O O Hf Hf O O Hf O O O O Hf O O Hf Hf Hf O O O O O O Hf O Hf O O O O O Hf O Hf Hf O Hf O Hf O O O O O O Hf O Hf O O O O O Hf Hf O O O O O O O O O Te Te O Te O Te O Te Te O Te O O O Te O O O Te O O Te O O O O O O Te O Te", "tags": "101011110110010110111010100010111101110000100001001010100100000101101100222222211122122112121111122112221122211121212121212121212211221212111211111111111111111111111111111111111111", "positions_angstrom": [[6.186, 2.662, 14.439], [9.276, 6.598, 8.816], [1.142, 10.065, 9.851], [2.996, 5.014, 5.099], [5.469, 2.284, 10.345], [3.926, 8.677, 16.25], [0.408, 8.159, 17.977], [9.208, 9.835, 11.022], [1.563, 6.036, 6.83], [8.537, 6.11, 10.193], [0.028, 0.224, 10.82], [9.256, 2.443, 7.383], [2.486, 1.594, 8.823], [6.454, 0.011, 14.848], [8.118, 1.306, 7.272], [7.796, 3.447, 10.108], [1.764, 4.629, 13.489], [5.619, 5.34, 8.37], [3.175, 0.588, 11.214], [2.622, 0.226, 9.761], [3.948, 3.974, 12.03], [3.418, 9.474, 7.353], [2.52, 2.139, 13.332], [8.483, 7.932, 8.297], [4.69, 0.785, 13.184], [4.455, 5.193, 5.802], [5.246, 6.572, 5.439], [1.819, 4.564, 6.166], [5.418, 1.223, 14.555], [4.248, 5.209, 7.46], [3.114, 0.677, 12.856], [0.389, 3.158, 10.228], [8.96, 0.476, 13.455], [10.017, 4.211, 11.091], [0.328, 7.123, 8.762], [5.288, 8.167, 14.082], [8.164, 10.369, 12.184], [1.778, 3.238, 11.071], [0.644, 3.569, 8.67], [4.739, 2.2, 7.516], [10.146, 8.079, 6.388], [4.772, 8.794, 6.777], [6.648, 9.02, 14.231], [6.522, 4.073, 7.851], [7.016, 1.912, 6.238], [3.622, 9.763, 8.956], [6.17, 6.789, 7.898], [7.389, 1.081, 11.408], [5.922, 2.996, 6.76], [5.887, 7.631, 6.524], [7.085, 1.995, 10.126], [8.675, 8.676, 6.872], [2.411, 10.063, 13.779], [8.685, 10.321, 6.921], [10.188, 1.704, 10.22], [0.257, 4.085, 6.063], [2.465, 3.141, 6.687], [2.901, 7.158, 14.135], [2.119, 8.528, 7.206], [7.323, 1.287, 8.687], [10.026, 3.853, 7.517], [3.101, 0.407, 6.62], [5.366, 3.873, 5.5], [4.149, 7.569, 15.077], [0.922, 7.451, 7.269], [8.468, 4.665, 10.94], [7.653, 8.272, 15.272], [9.201, 5.213, 7.917], [2.407, 3.532, 12.575], [5.297, 5.161, 9.951], [3.167, 1.871, 7.368], [7.318, 8.254, 6.034], [9.731, 2.458, 25.372], [8.376, 9.462, 26.832], [3.126, 5.958, 26.842], [8.376, 5.958, 26.833], [9.744, 5.957, 25.365], [7.075, 4.206, 26.471], [9.744, 9.459, 25.363], [9.58, 5.909, 23.304], [4.358, 2.496, 23.335], [7.61, 9.392, 21.862], [1.829, 7.708, 26.472], [7.081, 7.709, 26.463], [1.335, 4.701, 22.011], [8.318, 0.722, 24.882], [5.926, 2.46, 26.9], [3.346, 3.633, 19.084], [8.92, 7.662, 22.483], [3.068, 4.201, 24.891], [10.485, 8.582, 13.761], [1.822, 0.71, 26.479], [1.341, 4.508, 19.551], [1.018, 0.84, 17.714], [4.13, 9.397, 23.331], [9.386, 4.128, 21.008], [3.01, 7.817, 22.688], [0.674, 2.458, 26.901], [5.597, 4.206, 25.087], [1.538, 0.116, 19.896], [3.112, 4.037, 22.775], [4.492, 5.959, 25.369], [0.348, 4.206, 25.089], [5.936, 5.964, 26.892], [4.005, 4.071, 21.011], [3.1, 10.015, 18.539], [3.08, 7.71, 24.887], [5.596, 0.712, 25.087], [4.48, 2.46, 25.378], [9.409, 2.532, 23.164], [3.472, 0.754, 22.723], [3.922, 6.007, 23.166], [5.937, 9.457, 26.893], [7.597, 2.728, 18.004], [5.607, 7.71, 25.075], [2.176, 2.067, 19.869], [7.075, 0.711, 26.47], [7.419, 9.704, 17.807], [4.491, 9.46, 25.371], [0.816, 4.85, 17.438], [3.118, 2.461, 26.86], [0.909, 6.297, 20.731], [8.319, 4.199, 24.883], [8.396, 4.355, 22.782], [0.685, 5.962, 26.896], [7.688, 1.291, 21.042], [3.125, 9.461, 26.843], [2.874, 7.15, 20.644], [0.348, 0.713, 25.088], [3.067, 0.722, 24.892], [8.405, 4.118, 19.218], [7.217, 9.175, 12.707], [1.823, 4.206, 26.478], [8.368, 2.46, 26.851], [1.98, 2.264, 22.475], [0.358, 7.709, 25.079], [5.098, 0.59, 21.536], [8.331, 7.711, 24.878], [9.016, 0.655, 22.449], [0.686, 2.967, 20.993], [9.718, 9.438, 23.228], [0.684, 9.456, 26.894], [7.709, 4.72, 12.362], [9.6, 7.077, 20.75], [0.006, 0.928, 21.136], [6.864, 5.258, 19.675], [9.96, 2.578, 19.056], [1.142, 7.444, 22.438], [10.386, 3.199, 16.378], [8.354, 4.198, 14.131], [4.154, 3.593, 10.184], [4.428, 1.401, 15.833], [6.504, 10.355, 20.582], [4.848, 2.194, 18.861], [1.055, 6.468, 14.035], [0.728, 0.521, 12.244], [2.652, 10.143, 16.716], [5.086, 4.418, 15.162], [9.505, 5.607, 14.268], [3.931, 7.362, 19.003], [0.356, 9.145, 19.235], [2.457, 9.919, 21.485], [5.443, 7.877, 19.967], [0.321, 10.355, 14.035], [7.338, 6.34, 22.296], [5.456, 3.8, 16.902], [1.144, 6.042, 15.834], [5.942, 1.918, 17.392], [4.214, 5.522, 18.85], [1.305, 8.762, 16.732], [7.612, 8.008, 17.201], [9.501, 7.922, 17.204], [9.366, 5.171, 17.994], [6.592, 3.958, 22.049], [6.877, 5.158, 14.914], [2.51, 3.842, 17.305], [4.736, 6.248, 15.861], [5.836, 5.543, 21.241], [1.061, 6.767, 18.519], [9.854, 1.699, 17.378]]}, "structure_after_r2SCAN": {"cell_angstrom": [10.5, 10.5, 32.0], "elements": "O Si O O O O Si O O O Si O O O Si O O Si O Si O Si O O O Si O Si Si O Si Si O O O O Si O O O O O Si O O O O O Si Si Si Si O O O O O O O O Si O O Si Si Si O O Si O Si O Hf O O O Hf Hf Hf O O O Hf Hf O O O Hf Hf O O Hf O O O O Hf O O Hf Hf Hf O O O O O O Hf O Hf O O O O O Hf O Hf Hf O Hf O Hf O O O O O O Hf O Hf O O O O O Hf Hf O O O O O O O O O Te Te O Te O Te O Te Te O Te O O O Te O O O Te O O Te O O O O O O Te O Te", "tags": "101011110110010110111010100010111101110000100001001010100100000101101100222222211122122112121111122112221122211121212121212121212211221212111211111111111111111111111111111111111111", "positions_angstrom": [[6.423, 2.97, 14.244], [9.276, 6.598, 8.816], [1.2, 10.068, 9.896], [2.996, 5.014, 5.099], [5.558, 2.341, 10.378], [4.077, 8.836, 16.488], [0.516, 8.436, 18.166], [9.292, 9.858, 11.1], [1.563, 6.036, 6.83], [8.541, 6.124, 10.182], [0.112, 0.241, 10.891], [9.256, 2.443, 7.383], [2.486, 1.594, 8.823], [6.508, 0.308, 14.877], [8.118, 1.306, 7.272], [7.892, 3.457, 10.056], [1.832, 4.777, 13.504], [5.619, 5.34, 8.37], [3.262, 0.673, 11.218], [2.667, 0.252, 9.796], [4.01, 4.046, 12.06], [3.418, 9.474, 7.353], [2.527, 2.241, 13.315], [8.483, 7.932, 8.297], [4.807, 1.068, 13.15], [4.455, 5.193, 5.802], [5.246, 6.572, 5.439], [1.819, 4.564, 6.166], [5.581, 1.592, 14.49], [4.248, 5.209, 7.46], [3.239, 0.819, 12.89], [0.452, 3.197, 10.253], [9.13, 0.6, 13.476], [10.074, 4.27, 11.071], [0.328, 7.123, 8.762], [5.36, 8.41, 14.266], [8.277, 10.453, 12.27], [1.846, 3.351, 11.076], [0.644, 3.569, 8.67], [4.739, 2.2, 7.516], [10.146, 8.079, 6.388], [4.772, 8.794, 6.777], [6.718, 9.271, 14.385], [6.522, 4.073, 7.851], [7.016, 1.912, 6.238], [3.622, 9.763, 8.956], [6.17, 6.789, 7.898], [7.508, 1.126, 11.416], [5.922, 2.996, 6.76], [5.887, 7.631, 6.524], [7.156, 2.018, 10.144], [8.675, 8.676, 6.872], [2.574, 10.207, 13.843], [8.685, 10.321, 6.921], [10.288, 1.727, 10.284], [0.257, 4.085, 6.063], [2.465, 3.141, 6.687], [3.019, 7.257, 14.436], [2.119, 8.528, 7.206], [7.323, 1.287, 8.687], [10.026, 3.853, 7.517], [3.101, 0.407, 6.62], [5.366, 3.873, 5.5], [4.289, 7.749, 15.304], [0.922, 7.451, 7.269], [8.514, 4.676, 10.939], [7.752, 8.595, 15.44], [9.201, 5.213, 7.917], [2.451, 3.661, 12.614], [5.312, 5.178, 9.946], [3.167, 1.871, 7.368], [7.318, 8.254, 6.034], [10.015, 2.665, 25.597], [8.66, 9.669, 27.058], [3.409, 6.165, 27.068], [8.66, 6.165, 27.059], [10.028, 6.164, 25.591], [7.358, 4.413, 26.697], [10.028, 9.666, 25.589], [9.8, 6.127, 23.513], [4.612, 2.686, 23.548], [7.756, 9.647, 22.16], [2.113, 7.915, 26.698], [7.365, 7.916, 26.689], [1.562, 4.886, 22.254], [8.601, 0.929, 25.108], [6.21, 2.667, 27.126], [3.441, 3.884, 19.31], [9.044, 7.884, 22.76], [3.352, 4.408, 25.117], [10.643, 8.726, 13.968], [2.105, 0.917, 26.705], [1.489, 4.739, 19.771], [1.356, 1.131, 17.888], [4.432, 9.615, 23.539], [9.559, 4.321, 21.233], [3.336, 7.999, 22.931], [0.958, 2.665, 27.127], [5.88, 4.413, 25.313], [1.72, 0.329, 20.2], [3.348, 4.22, 23.016], [4.776, 6.166, 25.595], [0.632, 4.413, 25.314], [6.22, 6.17, 27.117], [4.236, 4.254, 21.226], [3.258, 10.145, 18.808], [3.364, 7.918, 25.113], [5.879, 0.919, 25.313], [4.763, 2.667, 25.604], [9.708, 2.772, 23.38], [3.716, 0.957, 22.961], [4.224, 6.183, 23.381], [6.221, 9.664, 27.119], [7.637, 2.674, 18.461], [5.89, 7.917, 25.301], [2.328, 2.278, 20.138], [7.358, 0.918, 26.696], [7.573, 10.049, 17.898], [4.775, 9.667, 25.597], [0.937, 5.122, 17.662], [3.401, 2.668, 27.086], [1.137, 6.529, 21.032], [8.602, 4.406, 25.109], [8.594, 4.589, 23.027], [0.968, 6.169, 27.122], [7.887, 1.573, 21.402], [3.409, 9.668, 27.069], [3.13, 7.345, 20.836], [0.632, 0.92, 25.314], [3.35, 0.929, 25.118], [8.559, 4.181, 19.469], [7.299, 9.322, 12.848], [2.107, 4.412, 26.704], [8.652, 2.667, 27.077], [2.212, 2.464, 22.741], [0.642, 7.916, 25.304], [5.255, 0.805, 21.628], [8.615, 7.918, 25.104], [9.227, 0.875, 22.774], [0.852, 3.159, 21.312], [9.941, 9.635, 23.459], [0.968, 9.663, 27.12], [7.738, 4.694, 12.334], [9.87, 7.394, 21.059], [0.201, 1.12, 21.418], [7.05, 5.336, 19.931], [10.148, 2.677, 19.278], [1.493, 7.586, 22.717], [10.613, 3.376, 16.62], [8.446, 4.449, 14.132], [4.211, 3.608, 10.254], [4.612, 1.991, 15.718], [6.774, 10.647, 20.829], [4.826, 2.433, 18.764], [1.159, 6.655, 14.134], [0.863, 0.507, 12.28], [2.833, 10.344, 17.006], [5.292, 4.643, 15.295], [9.575, 5.884, 13.944], [4.141, 7.518, 19.171], [0.469, 9.482, 19.37], [2.651, 10.12, 21.747], [5.692, 8.117, 19.955], [0.497, 10.501, 14.124], [7.527, 6.527, 22.505], [6.06, 4.046, 16.9], [0.998, 6.198, 15.904], [6.097, 2.137, 17.474], [4.46, 5.68, 19.072], [1.425, 9.046, 16.902], [7.718, 8.334, 17.373], [9.605, 8.194, 17.388], [9.478, 5.248, 18.214], [6.755, 4.179, 22.35], [7.0, 5.482, 14.808], [2.69, 4.225, 17.502], [4.97, 6.438, 16.034], [6.009, 5.693, 21.459], [1.158, 7.036, 18.693], [10.137, 1.862, 17.584]]}, "run_times": ["melt and quench of 2 cells with the learned potential PET-MAD, 64 runs (180 atoms): 2,871 to 10,060 s each on 4 vCPUs (AMD EPYC, Intel Xeon).", "r²SCAN relaxation, 128 runs (180 atoms): 181 to 1,734 s each on 16 vCPUs (AMD EPYC, Intel Xeon).", "HSE06 single point, 4 runs (180 atoms): 1,315 to 2,470 s each on 16 vCPUs (Intel Xeon)."]}